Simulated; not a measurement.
{"formula": "Sr2CrSbO6", "space_group": "C2/m", "property": "electric field gradients and quadrupole couplings", "method": {"name": "r²SCAN+U (U = 1 eV on Cr)", "program": "dft", "known_error": "In our tests on 74 crystals, none a known magnet or with a U, 83 quadrupole couplings lay typically 10% from the measured ones, but small ones can be far off, and in four salts with nearly degenerate d orbitals Fe's Mössbauer splittings were mostly 1.6 to 3 times too large."}, "notes": ["The gradients are for atoms at rest. Vzz is the tensor's principal value of largest size. A coupling is the size of eQVzz/h, for the isotope's tabulated quadrupole moment Q (Stone, IAEA, INDC(NDS)-0833, 2021). A site's number counts its element's sites in the structure's order.", "Spin–orbit coupling is left out, which can move the gradients at and beside Sb. In our tests it moved some heavy elements' by next to nothing, and Bi's in Bi₂Se₃ by over half.", "The gradients are those of the magnetic state, whose order, uneven filling of the orbitals or slight distortion can give a site a gradient or an asymmetry that the structure's symmetry forbids. Where it makes a site's atoms differ, the largest is given. An NQR line leaves out the hyperfine field of that order, which would split it.", "The remaining notes are on the crystal's structure and ground state.", "In our tests on oxides, the gap in r²SCAN with a U missed measured ones by 0.5 eV on average, and was about as often too wide as too narrow.", "r²SCAN+U can choose the wrong magnetic order, or give one to a crystal that really has none."], "caution": "Some of these results are doubtful; see the notes after them.", "values": {"sites": {"Sr": {"Vzz_1e21_V_per_m2": -2.51, "asymmetry": 0.48, "isotope": "87Sr", "quadrupole_coupling_size_MHz": 18.5, "highest_NQR_line_MHz": 3.03}, "Cr": {"Vzz_1e21_V_per_m2": 0.175, "asymmetry": 0.95, "isotope": "53Cr", "quadrupole_coupling_size_MHz": 0.636, "highest_NQR_line_MHz": 0.362}, "Sb": {"Vzz_1e21_V_per_m2": 0.6, "asymmetry": 0.96, "Vzz_axis": "along b", "isotope": "121Sb", "quadrupole_coupling_size_MHz": 7.85, "highest_NQR_line_MHz": 2.09}, "O1": {"Vzz_1e21_V_per_m2": 10.1, "asymmetry": 0.03, "isotope": "17O", "quadrupole_coupling_size_MHz": 6.28, "highest_NQR_line_MHz": 1.88}, "O2": {"Vzz_1e21_V_per_m2": 10.1, "asymmetry": 0.02, "isotope": "17O", "quadrupole_coupling_size_MHz": 6.27, "highest_NQR_line_MHz": 1.88}}}, "structure": {"cell": {"a": 9.649, "b": 5.564, "c": 5.608, "beta": 125.55}, "sites": [["Sr", "4i", 0.2503, 0, 0.7477], ["Cr", "2a", 0, 0, 0], ["Sb", "2d", 0, 0.5, 0.5], ["O", "4i", 0.2514, 0, 0.1993], ["O", "8j", 0.0275, 0.251, 0.2793]], "relaxed_in": "r²SCAN+U (U = 1 eV on Cr)", "starting_structure": "a calculated one from the Materials Project"}, "ground_state": {"method": "r²SCAN+U", "program": "dft", "energy_above_hull_meV_per_atom": 0, "magnetic_order": "antiferromagnetic"}, "notes_on_the_results": {"notes": ["By Löwdin's projections, Sb's p orbital along the axis of Vzz holds 0.60 electrons, and the two across it 0.59 each on average. These counts move charge from anions to cations, so they compare only between sites with like neighbours, and to about 0.03 electron. In our tests an imbalance of under 0.2 electron followed the gradient poorly.", "Where the asymmetry is near 1, Vzz's sign and axis say little."]}, "run_times": {"this_property": ["r²SCAN+U single point with electric field gradients (20 atoms, 192 k-points, spin-polarised): 47 s on 16 vCPUs (AMD EPYC).", "r²SCAN+U single point (20 atoms, 192 k-points, spin-polarised): 50 s on 16 vCPUs (AMD EPYC).", "Together these used 26 vCPU-minutes."]}}